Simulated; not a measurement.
{"formula": "LaMgNi2Ge2", "space_group": "P-3m1", "property": "Bader charges", "method": {"name": "r²SCAN, with Bader's analysis of the density", "program": "our DFT code", "known_error": "In our tests on over 100 crystals, our DFT code's and VASP's mean charges of an element differed by 0.01 e in the median, and by about 0.3 e at most, in perchlorates, where our DFT code's match a calculation with all the electrons."}, "notes": ["A Bader charge is not an oxidation state: in a salt it's usually smaller, and in an alloy it also counts how the atoms share the space.", "Our own script averages the atoms' charges, and gives any maximum of the density on a bond between two like atoms of a non-metal or metalloid to those atoms.", "Electrons between the atoms, as in an electride, count as an atom's unless the density has a maximum there."], "values": {"mean_charges_e": {"La": 1.5, "Mg": 1.6, "Ni": -0.66, "Ge": -0.89}, "mean_basin_volumes_Å3": {"La": 23.0, "Mg": 5.2, "Ni": 16.7, "Ge": 22.1}}, "structure": {"cell": {"a": 4.169, "c": 7.038}, "sites": [["La", "1a", 0, 0, 0], ["Mg", "1b", 0, 0, 0.5], ["Ni", "2d", "1/3", "2/3", 0.3556], ["Ge", "2d", "1/3", "2/3", 0.7099]], "relaxed_in": "r²SCAN", "starting_structure": "a calculated one from the Alexandria database"}, "ground_state": {"method": "r²SCAN", "program": "our DFT code", "energy_above_hull_meV_per_atom": 15, "magnetic_order": "none"}, "run_times": {"this_property": ["Our DFT code, r²SCAN single point with Bader charges (6 atoms, 972 k-points): 14 s on 4 vCPUs (AMD EPYC)."]}}